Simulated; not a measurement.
{"formula": "Sr2Pt4CuSb3", "space_group": "P-4m2", "property": "Mössbauer parameters", "of": {"nucleus": "121Sb"}, "method": {"name": "r²SCAN", "program": "dft", "known_error": "In our tests its isomer shifts missed 16 measured ones by 0.5 mm/s on average, and its quadrupole couplings missed 83 measured ones of various elements, three of them Sb's, by 10% in the median."}, "notes": ["The parameters are for atoms at rest. Velocities are for the γ ray of 37.13 keV. The coupling is eQVzz, for the ground level's tabulated quadrupole moment Q of −543 mb (Stone, IAEA, INDC(NDS)-0833, 2021). A site's number counts its element's sites in the structure's order.", "The isomer shift is against InSb, from the density at the nucleus by a straight line that is fitted to the measured shifts of 16 sites. In our tests that line put InSb itself at +0.47 mm/s, and not at zero. How well it ranks similar crystals hasn't been tested.", "Spin–orbit coupling is left out, which can move the gradients at and beside Pt and Sb. In our tests it moved some heavy elements' by next to nothing, and Bi's in Bi₂Se₃ by over half."], "values": {"sites": {"Sb1": {"isomer_shift_mm_per_s": 1.82, "quadrupole_coupling_mm_per_s": 1.13, "Vzz_1e21_V_per_m2": -2.57, "asymmetry": 0, "Vzz_axis": "along c"}, "Sb2": {"isomer_shift_mm_per_s": 1.73, "quadrupole_coupling_mm_per_s": 0.41, "Vzz_1e21_V_per_m2": -0.93, "asymmetry": 0.03, "Vzz_axis": "along c (towards a neighbouring Pt)"}}, "mean_isomer_shift_mm_per_s": 1.76}, "structure": {"cell": {"a": 4.595, "c": 10.443}, "sites": [["Sr", "2g", 0, 0.5, 0.2557], ["Pt", "1a", 0, 0, 0], ["Pt", "1b", 0.5, 0.5, 0], ["Pt", "2g", 0, 0.5, 0.6189], ["Cu", "1c", 0.5, 0.5, 0.5], ["Sb", "1d", 0, 0, 0.5], ["Sb", "2g", 0, 0.5, 0.8682]], "relaxed_in": "r²SCAN", "starting_structure": "a calculated one from the Alexandria database"}, "ground_state": {"method": "r²SCAN", "program": "dft", "energy_above_hull_meV_per_atom": 5, "magnetic_order": "none"}, "notes_on_the_results": {"notes": ["By Löwdin's projections, Sb1's valence shell holds 1.51 s and 3.59 p electrons, of which the p orbital along the axis of Vzz holds 1.19 electrons, and the two across it 1.20 each on average; Sb2's valence shell holds 1.52 s and 3.44 p electrons, of which the p orbital along the axis of Vzz holds 1.12 electrons, and the two across it 1.16 each on average. These counts move charge from anions to cations, so they compare only between sites with like neighbours, and to about 0.03 electron. In our tests an imbalance of under 0.2 electron followed the gradient poorly. In a few test crystals an s electron was worth about −19 mm/s of shift, and a p electron +1."]}, "run_times": {"this_property": ["r²SCAN single point with electric field gradients (10 atoms, 1,800 k-points): 34 s on 16 vCPUs (AMD EPYC).", "r²SCAN single point with electric field gradients (10 atoms, 800 k-points): 54 s on 4 vCPUs (AMD EPYC).", "r²SCAN single point (10 atoms, 384 k-points): 49 s on 4 vCPUs (AMD EPYC).", "Together these used 16 vCPU-minutes."]}}